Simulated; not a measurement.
{"formula": "Tl2BeSnSe4", "space_group": "I-4", "property": "spin–orbit splittings at the band edges", "method": {"name": "r²SCAN with spin–orbit coupling", "program": "dft", "known_error": "In our tests on 11 semiconductors with no atom heavier than tellurium, r²SCAN's split-off energies were typically 5% under the measured ones (in Carrier and Wei, arXiv:cond-mat/0403409), while its gaps are usually too narrow, and its spin splittings have had only one test against measurement (Sakano et al., arXiv:1205.3005)."}, "notes": ["The bands, and so the gap, were made self-consistent with spin–orbit coupling, with no atom moved.", "Coordinates of k are in the reciprocal axes of the conventional cell.", "The remaining notes are on the crystal's structure and ground state.", "The gap in r²SCAN+rVV10 is typically 20 to 30% too narrow, by our tests.", "With spin–orbit coupling a gap in r²SCAN+rVV10 is usually too narrow, so it needn't be nearer the real one than the gap without."], "structure": {"cell": {"a": 7.267, "c": 8.278}, "sites": [["Tl", "2a", 0, 0, 0], ["Tl", "2c", 0, 0.5, 0.25], ["Be", "2b", 0, 0, 0.5], ["Sn", "2d", 0, 0.5, 0.75], ["Se", "8g", 0.1601, 0.2334, 0.6069]], "relaxed_in": "r²SCAN+rVV10", "starting_structure": "a calculated one from the Alexandria database"}, "values": {"r²SCAN_gap_without_the_coupling_eV": 1.64, "r²SCAN_gap_with_the_coupling_eV": 1.47, "valence_top_at": "near k = (0, 0, 0.69)", "conduction_bottom_at": "near k = (0.09, 0.45, 0)", "valence_spin_splitting_meV": 0, "conduction_spin_splitting_meV": 270}, "ground_state": {"method": "r²SCAN+rVV10", "program": "dft", "energy_above_hull_meV_per_atom": 59, "magnetic_order": "none"}, "notes_on_the_results": {"notes": ["Without the coupling, neither edge is a threefold level that lies clear of the other bands, so no split-off energy is given.", "Spins at the valence edge: the band's two branches lie within 1 meV of each other. The edge is a valley away from the k-points at which time reversal makes them meet, so it has no linear coefficient.", "Spins at the conduction edge: the band's two branches lie 269 meV apart. The edge is a valley away from the k-points at which time reversal makes them meet, so it has no linear coefficient. Of such points the band comes nearest to the edge at the zone-boundary point k = (0.5, 0, 0.5), 369 meV higher, near which its branches part by 2αk, with α of 1.13 eV Å roughly along [2 −3 −1], 0.47 roughly along [3 1 1], and next to nothing at right angles to both."]}, "run_times": {"this_property": ["r²SCAN single point, 2 runs (8 atoms): 10 s (4×4×4 k-mesh) and 18 s (192 k-points) on 4 vCPUs (Intel Xeon).", "r²SCAN single point with band energies, 3 runs (8 atoms, 4×4×4 k-mesh): from 21 s (bands at 56 k-points) to 27 s (bands at 45 k-points) on 4 vCPUs (Intel Xeon), summing to 72 s.", "r²SCAN+SOC single point with band energies (8 atoms, 4×4×4 k-mesh, with a search for the band edges over many further k-points): 35 s on 16 vCPUs (Intel Xeon).", "Together these used 16 vCPU-minutes."]}}